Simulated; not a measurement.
{"formula": "TbFe6Ga6", "space_group": "Immm", "property": "electric field gradients and quadrupole couplings", "method": {"name": "r²SCAN", "program": "our DFT code", "known_error": "In our tests on 74 crystals, none a known magnet or with a U, 83 quadrupole couplings lay typically 10% from the measured ones, but small ones can be far off, and in four salts with nearly degenerate d orbitals Fe's Mössbauer splittings were mostly 1.6 to 3 times too large."}, "notes": ["The gradients are for atoms at rest. Vzz is the tensor's principal value of largest size. A coupling is the size of eQVzz/h, for the isotope's tabulated quadrupole moment Q (Stone, IAEA, INDC(NDS)-0833, 2021). A site's number counts its element's sites in the structure's order.", "The gradients are those of the magnetic state, whose order, uneven filling of the orbitals or slight distortion can give a site a gradient or an asymmetry that the structure's symmetry forbids. Where it makes a site's atoms differ, the largest is given. An NQR line leaves out the hyperfine field of that order, which would split it.", "In our tests on five metals of lanthanides with 4f in the core, each relaxed in both codes, our DFT code's and VASP's gradients at atoms other than the lanthanide and Pt differed by up to a quarter, and small ones and their asymmetries by more.", "Any hyperfine field from the 4f moments of Tb is left out.", "The remaining notes are on the crystal's structure and ground state.", "Tb is calculated as trivalent, with its 4f electrons held in the core, so their moment and levels are left out. Its PAW file is pslibrary's, regenerated with an added f projector that was set by agreement with VASP.", "r²SCAN can give a metal moments that are too large, or that the real one lacks, and can choose the wrong order."], "caution": "Some of these results are doubtful; see the notes after them.", "structure": {"cell": {"a": 5.009, "b": 8.564, "c": 8.62}, "sites": [["Tb", "2a", 0, 0, 0], ["Fe", "4h", 0, 0.2578, 0.5], ["Fe", "8k", 0.25, 0.25, 0.25], ["Ga", "4g", 0, 0.3337, 0], ["Ga", "4i", 0, 0, 0.346], ["Ga", "4j", 0.5, 0, 0.1887]], "relaxed_in": "r²SCAN", "starting_structure": "a calculated one from the Materials Project"}, "values": {"sites": {"Tb": {"Vzz_1e21_V_per_m2": null}, "Fe1": {"Vzz_1e21_V_per_m2": -5.88, "asymmetry": 0.85}, "Fe2": {"Vzz_1e21_V_per_m2": -5.44, "asymmetry": 0.81}, "Ga1": {"Vzz_1e21_V_per_m2": 5.81, "asymmetry": 0.28, "Vzz_axis": "along b (along its bonds to Ga and Tb)", "isotope": "69Ga", "quadrupole_coupling_size_MHz": 24.0, "highest_NQR_line_MHz": 12.2}, "Ga2": {"Vzz_1e21_V_per_m2": -10.7, "asymmetry": 0.81, "Vzz_axis": "along b", "isotope": "69Ga", "quadrupole_coupling_size_MHz": 44.4, "highest_NQR_line_MHz": 24.5}, "Ga3": {"Vzz_1e21_V_per_m2": -10.9, "asymmetry": 0.68, "Vzz_axis": "along b", "isotope": "69Ga", "quadrupole_coupling_size_MHz": 45.2, "highest_NQR_line_MHz": 24.3}}}, "ground_state": {"method": "r²SCAN", "program": "our DFT code", "energy_above_hull_meV_per_atom": 0, "magnetic_order_without_4f_moments": "ferromagnetic"}, "notes_on_the_results": {"notes": ["In 10²¹ V/m², Vzz comes out as −7.43 (asymmetry 0.06) at Tb. That isn't given as a value, since the 4f electrons are frozen as a round shell, which leaves out their own gradient.", "By Löwdin's projections, Ga1's p orbital along the axis of Vzz holds 0.72 electrons, and the two across it 0.84 each on average; Ga2's p orbital along the axis of Vzz holds 1.00 electrons, and the two across it 0.70 each on average; Ga3's p orbital along the axis of Vzz holds 1.01 electrons, and the two across it 0.74 each on average. These counts move charge from anions to cations, so they compare only between sites with like neighbours, and to about 0.03 electron. In our tests such counts followed large changes of a gradient, but not always those of about 10%.", "At Fe1 and Fe2, a coarser mesh of k-points may change the gradient by up to a quarter, or by 0.04 × 10²¹ V/m² where it is small.", "Where the asymmetry is near 1, Vzz's sign and axis say little."]}, "run_times": {"this_property": ["Our DFT code, r²SCAN single point with electric field gradients, 2 runs (13 atoms, spin-polarised): 42 s (500 k-points) and 82 s (1,215 k-points) on 16 vCPUs (AMD EPYC).", "Our DFT code, r²SCAN single point (13 atoms, 576 k-points, spin-polarised): 61 s on 16 vCPUs (AMD EPYC).", "Together these used 49 vCPU-minutes."]}}